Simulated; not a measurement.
{"material": "amorphous SiO₂/largely crystalline HfO₂ with an oxide layer of 50% Ga and 50% V", "family": "dipole layers between amorphous silica and largely crystalline hafnia", "design": {"dopant": "V", "codopant": "Ga", "share": 50}, "added_cations_1e14_per_cm2": {"Ga": 3.63, "V": 3.63}, "method": "Learned potentials made this structure. NEP89 quenched the two films, and PET-MAD relaxed them, and then, with every mass set to 25 u, melted the middle of the stack at 5000 K, held it at 3200 K for 4.5 ps, cooled it to 1400 K in 9 ps and then to 100 K, and relaxed it. r²SCAN at 500 eV (PAW, Γ point, dipole correction) then relaxed it for up to 12 steps, towards 0.12 eV/Å. Atoms tagged 0 stayed where the potentials put them, and those tagged 2 moved as one body. The undoped stacks' and crystalline oxides' values were calculated beforehand in the DFT code, with the same PAW files. A threshold shift is the vacuum step of a blank, which is the same stack with a layer of HfO₂, less this stack's.", "check_against_measurements": "This method missed its check: for six elements, differences between mean shifts were 0.32 V off, where 0.25 was allowed and predicting no change gives 0.44. That supports a large change's direction, and not its size. The other quantities are unchecked. No measured shift was compared for Ga. No measured shift was compared for V.", "limits": "There is no silicon channel, gate metal or fixed charge, and the layer was put at the interface by hand. The potentials have no explicit long-range electrostatics. PET-MAD's energies favour large dipoles more than r²SCAN's do, so it probably exaggerates differences between layers. The slab's free faces can set its gap. The melt's height is fixed by an assumed volume for each oxide, which the added thickness mostly repeats.", "note": "This is one small glass. Its step scatters from glass to glass by 0.6 to 1.2 V, depending on the layer, so only the mean of many is a prediction. A state's shares are as the DFT code divides it among the atoms, and another division would give other shares.", "zero_of_the_shifts": "The blank only adds HfO₂ to HfO₂, which should shift nothing, yet its vacuum step lies 0.26 ± 0.05 V from that of the stack with no layer, for an unknown cause. So the zero of these shifts is unsure by about that much, and those from the blank were mostly more negative than the measured ones. This layer's mean shift is negative from the blank and positive from the stack with no layer, so the calculation doesn't show which way it moves a threshold.", "threshold_shift_of_all_cells_V": {"mean": -0.063, "standard_error": 0.073, "cells": 124, "mean_from_the_stack_with_no_layer": 0.216}, "r2SCAN": {"vacuum_step_hafnia_less_silica_eV": -0.096, "slab_gap_eV": 1.45, "highest_filled_state_shares": {"O": 0.96, "Si": 0.0, "Hf": 0.04, "Ga": 0.0, "V": 0.0}, "lowest_empty_state_shares": {"O": 0.25, "Si": 0.0, "Hf": 0.03, "Ga": 0.0, "V": 0.71}, "threshold_shift_V": -1.006, "largest_force_left_eV_per_angstrom": 0.363, "dopants": {"Ga": {"effective_coordination_number": 3.9, "oxygen_bond_angstrom": 1.865, "share_of_its_oxygens_on_Si": 0.42, "share_of_its_oxygens_on_Hf": 0.33}, "V": {"effective_coordination_number": 3.8, "oxygen_bond_angstrom": 1.71, "share_of_its_oxygens_on_Si": 0.13, "share_of_its_oxygens_on_Hf": 0.6}}, "Si_O_Si_bridges": 44, "oxygens_on_one_Si": 8, "O_O_bonds": 0}, "structure_from_the_learned_potentials": {"cell_angstrom": [10.5, 10.5, 29.0], "elements": "O Si O Si O O Si Si O Si O Si O O O O Si O O O O Si Si O O O Si O O O O O Si O O O O Si O O O O Si O O Si Si Si O O O Si O O Si O O O O O O Si Si O O O O O Si Si Si Si O O O O O Hf O Hf O Hf O O O O Hf O O O Hf O O O Hf Hf O O O O O Hf O O O Hf O O O O O Hf Hf Hf Hf Hf Hf O O Hf O O O O Hf Hf O Hf O O Hf O Hf O O O O Hf Hf Hf O O O O O Ga O O V O O O O O V O V O Ga O O O Ga O V O Ga O", "tags": "110001111000001110101000011001101010100010010100000011001001111111111100121211121111221212211211111221221222122112122122212212122222111122121211111111111111111111111111", "positions_angstrom": [[3.368, 1.115, 12.542], [6.225, 3.561, 10.618], [5.775, 4.204, 5.375], [0.482, 7.724, 6.018], [7.397, 4.171, 7.385], [2.758, 3.731, 9.807], [7.547, 10.351, 11.167], [4.873, 8.854, 11.428], [6.949, 3.695, 12.055], [7.151, 4.893, 5.938], [1.87, 5.605, 8.253], [2.647, 4.184, 8.264], [4.549, 8.046, 6.276], [10.038, 4.964, 7.249], [6.994, 2.717, 9.481], [6.183, 5.117, 10.143], [6.304, 6.648, 9.627], [0.224, 9.252, 5.474], [7.669, 7.548, 9.413], [6.677, 8.81, 7.389], [6.892, 10.191, 9.689], [1.114, 0.074, 5.926], [10.056, 5.0, 5.618], [2.691, 8.866, 8.179], [0.391, 0.531, 7.294], [0.803, 5.492, 12.03], [1.953, 4.886, 12.993], [0.072, 7.45, 7.594], [1.223, 1.496, 5.145], [10.097, 5.714, 9.756], [0.106, 0.838, 11.886], [8.544, 4.627, 5.114], [2.459, 9.792, 9.565], [0.797, 4.043, 5.138], [2.128, 3.305, 12.551], [3.434, 2.932, 5.429], [8.903, 9.462, 11.144], [5.918, 7.465, 6.907], [4.088, 4.281, 7.528], [10.306, 6.548, 5.136], [4.342, 8.188, 12.783], [8.363, 1.619, 7.48], [0.286, 5.98, 8.274], [9.814, 3.401, 11.201], [2.669, 10.062, 5.98], [7.269, 5.088, 12.83], [9.507, 0.617, 8.102], [7.537, 9.067, 8.734], [5.611, 6.534, 8.199], [2.092, 7.518, 5.966], [8.942, 9.605, 8.207], [4.738, 3.371, 6.332], [8.05, 1.331, 11.575], [9.774, 1.31, 9.544], [7.131, 2.637, 7.869], [1.788, 3.089, 7.391], [8.662, 5.59, 12.121], [5.706, 2.26, 7.102], [6.842, 6.506, 5.97], [6.02, 6.12, 12.636], [3.707, 9.474, 10.575], [9.572, 1.817, 11.054], [4.607, 6.65, 13.254], [5.515, 7.676, 10.586], [3.402, 5.648, 12.827], [1.046, 9.332, 10.314], [6.018, 10.095, 11.944], [2.506, 0.907, 9.563], [0.016, 9.708, 11.521], [9.961, 5.053, 11.241], [1.808, 2.898, 5.754], [3.081, 8.616, 6.614], [5.638, 2.062, 16.576], [2.117, 9.081, 23.882], [5.917, 4.639, 16.69], [5.617, 9.079, 23.878], [4.861, 8.345, 17.002], [9.302, 7.277, 19.169], [3.788, 3.695, 17.961], [3.868, 2.681, 23.444], [2.236, 4.938, 20.246], [5.388, 3.468, 15.165], [2.102, 0.072, 20.23], [1.869, 2.526, 19.348], [3.87, 4.151, 22.053], [7.37, 4.15, 22.062], [9.091, 2.637, 17.462], [2.126, 6.638, 23.827], [1.685, 6.5, 17.289], [0.367, 4.154, 22.066], [7.367, 2.677, 23.449], [7.118, 4.713, 14.413], [8.101, 8.392, 13.534], [9.117, 6.637, 23.834], [3.678, 3.397, 20.063], [0.384, 1.001, 19.698], [6.04, 9.797, 15.004], [9.369, 6.365, 17.431], [3.123, 8.587, 18.741], [2.121, 3.83, 23.874], [7.372, 1.425, 21.863], [7.346, 10.377, 19.422], [3.876, 6.679, 21.868], [0.36, 1.428, 21.868], [3.076, 0.792, 17.548], [5.62, 5.268, 22.35], [0.365, 9.399, 22.068], [7.37, 6.677, 21.872], [4.808, 1.852, 19.343], [3.866, 9.399, 22.062], [9.116, 3.828, 23.882], [0.509, 4.294, 19.538], [2.422, 2.568, 17.135], [3.869, 7.93, 23.455], [3.813, 0.008, 19.225], [0.367, 7.933, 23.462], [9.118, 5.269, 22.358], [0.051, 1.028, 17.613], [5.619, 1.385, 23.814], [7.368, 7.929, 23.458], [3.866, 1.424, 21.862], [9.494, 5.496, 20.105], [7.37, 9.397, 22.064], [5.619, 6.635, 23.828], [0.367, 5.497, 16.061], [0.366, 2.681, 23.452], [5.57, 10.074, 20.193], [5.618, 0.013, 22.345], [0.37, 6.68, 21.876], [9.116, 9.08, 23.886], [2.116, 0.016, 22.351], [5.615, 3.827, 23.875], [7.785, 5.428, 16.365], [4.75, 6.786, 14.848], [9.805, 2.715, 19.47], [7.897, 4.206, 18.019], [2.116, 1.389, 23.819], [9.116, 0.017, 22.352], [6.043, 3.311, 18.393], [2.121, 5.27, 22.352], [1.404, 1.521, 15.287], [9.114, 1.386, 23.825], [0.264, 8.793, 12.824], [5.45, 4.371, 19.985], [1.499, 4.954, 14.536], [2.457, 2.061, 13.898], [5.96, 1.915, 14.031], [4.963, 2.552, 11.062], [9.576, 8.37, 14.144], [6.616, 10.278, 17.444], [9.849, 6.8, 14.872], [9.209, 0.039, 20.214], [0.41, 8.421, 18.869], [8.157, 1.39, 15.968], [5.686, 8.121, 15.688], [3.446, 3.069, 15.181], [1.786, 8.133, 17.837], [7.526, 1.81, 18.595], [2.995, 2.221, 10.78], [0.716, 3.913, 17.5], [9.303, 4.122, 15.9], [9.693, 9.697, 15.25], [5.199, 1.326, 12.545], [1.626, 9.137, 16.477], [6.631, 0.643, 16.038], [7.825, 8.476, 19.071], [0.554, 0.074, 16.069], [7.126, 7.333, 16.128]]}, "structure_after_r2SCAN": {"cell_angstrom": [10.5, 10.5, 29.0], "elements": "O Si O Si O O Si Si O Si O Si O O O O Si O O O O Si Si O O O Si O O O O O Si O O O O Si O O O O Si O O Si Si Si O O O Si O O Si O O O O O O Si Si O O O O O Si Si Si Si O O O O O Hf O Hf O Hf O O O O Hf O O O Hf O O O Hf Hf O O O O O Hf O O O Hf O O O O O Hf Hf Hf Hf Hf Hf O O Hf O O O O Hf Hf O Hf O O Hf O Hf O O O O Hf Hf Hf O O O O O Ga O O V O O O O O V O V O Ga O O O Ga O V O Ga O", "tags": "110001111000001110101000011001101010100010010100000011001001111111111100121211121111221212211211111221221222122112122122212212122222111122121211111111111111111111111111", "positions_angstrom": [[3.585, 0.88, 12.536], [6.31, 3.559, 10.63], [5.775, 4.204, 5.375], [0.482, 7.724, 6.018], [7.397, 4.171, 7.385], [2.793, 3.718, 9.788], [7.63, 10.281, 11.186], [4.92, 8.759, 11.474], [7.08, 3.712, 12.025], [7.151, 4.893, 5.938], [1.87, 5.605, 8.253], [2.647, 4.184, 8.264], [4.549, 8.046, 6.276], [10.038, 4.964, 7.249], [7.049, 2.711, 9.474], [6.224, 5.1, 10.135], [6.334, 6.622, 9.621], [0.224, 9.252, 5.474], [7.685, 7.541, 9.386], [6.677, 8.81, 7.389], [6.95, 10.191, 9.707], [1.114, 0.074, 5.926], [10.056, 5.0, 5.618], [2.691, 8.866, 8.179], [0.391, 0.531, 7.294], [1.041, 5.291, 12.081], [2.236, 4.692, 13.015], [0.072, 7.45, 7.594], [1.223, 1.496, 5.145], [10.213, 5.672, 9.806], [0.173, 0.754, 11.882], [8.544, 4.627, 5.114], [2.529, 9.761, 9.587], [0.797, 4.043, 5.138], [2.523, 3.144, 12.474], [3.434, 2.932, 5.429], [8.963, 9.364, 11.224], [5.918, 7.465, 6.907], [4.088, 4.281, 7.528], [10.306, 6.548, 5.136], [4.44, 8.12, 12.85], [8.363, 1.619, 7.48], [0.286, 5.98, 8.274], [9.963, 3.322, 11.211], [2.669, 10.062, 5.98], [7.471, 5.021, 12.907], [9.507, 0.617, 8.102], [7.537, 9.067, 8.734], [5.611, 6.534, 8.199], [2.092, 7.518, 5.966], [8.942, 9.605, 8.207], [4.738, 3.371, 6.332], [8.133, 1.271, 11.544], [9.829, 1.282, 9.535], [7.131, 2.637, 7.869], [1.788, 3.089, 7.391], [8.874, 5.501, 12.187], [5.706, 2.26, 7.102], [6.842, 6.506, 5.97], [6.218, 6.08, 12.855], [3.76, 9.329, 10.574], [9.659, 1.753, 11.06], [4.807, 6.652, 13.46], [5.579, 7.574, 10.659], [3.608, 5.612, 13.058], [1.082, 9.326, 10.252], [6.123, 9.962, 11.946], [2.65, 0.872, 9.605], [0.1, 9.633, 11.512], [10.152, 4.965, 11.29], [1.808, 2.898, 5.754], [3.081, 8.616, 6.614], [6.309, 1.434, 16.477], [2.812, 8.611, 23.813], [6.402, 4.116, 16.728], [6.312, 8.609, 23.809], [5.485, 8.756, 17.237], [9.908, 6.809, 19.185], [4.382, 3.112, 17.93], [4.562, 2.212, 23.375], [2.924, 4.38, 20.202], [5.877, 2.93, 15.194], [2.845, -0.415, 20.12], [2.454, 2.043, 19.306], [4.565, 3.681, 21.984], [8.064, 3.68, 21.993], [9.72, 2.286, 17.485], [2.82, 6.168, 23.757], [2.124, 5.994, 17.374], [1.061, 3.684, 21.996], [8.061, 2.207, 23.379], [7.45, 4.494, 14.447], [8.542, 7.854, 13.77], [9.811, 6.167, 23.764], [4.305, 2.768, 20.08], [1.074, 0.465, 19.636], [6.809, 9.525, 15.015], [9.778, 6.038, 17.366], [3.637, 7.956, 18.676], [2.815, 3.36, 23.805], [8.066, 0.955, 21.793], [8.054, 9.84, 19.399], [4.57, 6.21, 21.798], [1.054, 0.958, 21.798], [3.561, 0.322, 17.474], [6.314, 4.799, 22.281], [1.059, 8.93, 21.999], [8.065, 6.208, 21.802], [5.395, 1.263, 19.22], [4.56, 8.93, 21.992], [9.81, 3.359, 23.813], [1.148, 3.771, 19.592], [2.918, 2.096, 17.139], [4.563, 7.461, 23.385], [4.511, -0.627, 18.979], [1.062, 7.463, 23.392], [9.812, 4.8, 22.288], [0.67, 0.609, 17.588], [6.313, 0.916, 23.745], [8.062, 7.46, 23.389], [4.561, 0.955, 21.793], [10.138, 5.005, 20.041], [8.064, 8.927, 21.994], [6.313, 6.166, 23.758], [0.79, 5.109, 16.09], [1.06, 2.212, 23.383], [6.239, 9.602, 20.092], [6.313, -0.457, 22.276], [1.064, 6.21, 21.807], [9.81, 8.611, 23.817], [2.81, -0.453, 22.282], [6.309, 3.358, 23.805], [8.173, 5.032, 16.441], [5.002, 7.025, 15.033], [10.42, 2.198, 19.476], [8.43, 3.761, 18.043], [2.81, 0.92, 23.749], [9.81, -0.453, 22.282], [6.605, 2.754, 18.35], [2.815, 4.8, 22.283], [1.831, 1.184, 15.274], [9.808, 0.917, 23.756], [0.501, 8.679, 12.73], [6.073, 3.754, 19.954], [1.823, 4.416, 14.542], [2.78, 1.868, 13.89], [6.383, 1.743, 13.754], [5.056, 2.541, 11.048], [10.075, 8.056, 14.168], [7.988, 9.578, 17.32], [10.68, 6.577, 14.834], [9.888, -0.467, 20.162], [0.929, 8.069, 18.816], [8.915, 1.171, 15.808], [6.188, 8.081, 15.915], [3.933, 2.672, 15.164], [2.274, 7.657, 17.787], [8.131, 1.277, 18.437], [3.118, 2.228, 10.77], [1.171, 3.467, 17.496], [9.716, 3.835, 15.869], [10.161, 9.355, 15.302], [5.357, 1.226, 12.444], [2.159, 8.66, 16.401], [7.584, 0.197, 16.15], [8.374, 7.885, 19.225], [1.128, -0.349, 16.054], [7.356, 6.959, 16.352]]}, "run_times": ["melt and quench of 2 cells with the learned potential PET-MAD, 64 runs (168 atoms): 2,579 to 6,578 s each on 4 vCPUs (AMD EPYC, Intel Xeon).", "r²SCAN relaxation, 128 runs (168 atoms): 126 to 1,663 s each on 16 vCPUs (AMD EPYC, Intel Xeon).", "HSE06 single point, 4 runs (168 atoms): 616 to 1,709 s each on 16 vCPUs (AMD EPYC, Intel Xeon)."]}